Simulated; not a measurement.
{"formula": "CoPd2", "space_group": "C2/m", "property": "plasma frequency and Fermi velocity", "method": {"name": "r²SCAN", "program": "The DFT code and BoltzTraP2 26.3.1", "known_error": "In our tests on 28 metals, its plasma frequencies missed the measured ones by 13% in the median and were mostly too high, most of all in the magnets Fe and FeSn, at 1.7 and 2.6 times the measured."}, "notes": ["BoltzTraP2 interpolated the bands from 706 irreducible k-points. The sums over the Fermi surface are at 300 K, without spin–orbit coupling. The plasma frequency is Drude's, unscreened. All electrons are taken to have one mean free path λ, which isn't calculated. Correlations that make electrons heavier are left out.", "These are the figures of the magnetic order that is given, and can change much with that order.", "The remaining notes are on the crystal's structure and ground state.", "r²SCAN puts the magnetic metals Cr, Fe and Co too low in energy beside many of their compounds, so one that has been made can seem unstable, most of all where that element is among its competing phases.", "r²SCAN can give a metal moments that are too large, or that the real one lacks, and can choose the wrong order."], "caution": "The crystal's structure or ground state is in some doubt; see the notes after the results.", "values": {"plasma_frequency_eV": 5.38, "rms_fermi_velocity_1e5_m_per_s": 4.76, "resistivity_times_mean_free_path_1e-16_ohm_m2": 10.4, "lowest_plasma_frequency_eV": 4.62, "highest_plasma_frequency_eV": 6.39, "resistivity_times_mean_free_path_along_best_axis_1e-16_ohm_m2": 6.7, "resistivity_times_mean_free_path_along_worst_axis_1e-16_ohm_m2": 15.1, "spin_polarisation_of_current_percent": 48}, "structure": {"cell": {"a": 10.216, "b": 2.736, "c": 6.204, "beta": 106.54}, "sites": [["Co", "4i", 0.1592, 0, 0.0309], ["Pd", "4i", 0.1846, 0, 0.6347], ["Pd", "4i", 0.4736, 0, 0.741]], "relaxed_in": "r²SCAN", "starting_structure": "a calculated one from the Alexandria database"}, "ground_state": {"method": "r²SCAN", "program": "dft", "energy_above_hull_meV_per_atom": 30, "magnetic_order": "ferromagnetic"}, "notes_on_the_results": {"notes": ["The plasma frequency is 6.39 eV along b, 4.96 at 2° from [101] and 4.62 at 21° from c, with a root mean square of 5.38.", "The resistivity times λ is 6.70 × 10⁻¹⁶ Ω m² along b, 13.9 at 3° from [101] and 15.1 at 21° from c, with a harmonic mean of 10.4.", "The mean plasma frequency is 4.63 eV for the majority spin and 2.73 eV for the minority spin, which add in squares. In these sums the two spins have 0.12 and 0.56 states per eV and atom, with root-mean-square velocities of 9.64 and 2.67 × 10⁵ m/s. With one relaxation time, the current's spin polarisation is 48%, in favour of the majority spin.", "The remaining notes are on the crystal's structure and ground state.", "The crystal lies 30 meV per atom above another structure of this formula, one from Alexandria in space group I4/mmm."]}, "run_times": {"this_property": ["r²SCAN single point with band energies, 4 runs (6 atoms, 1,280 k-points, spin-polarised): from 29 s (bands at 262 k-points) to 32 s (bands at 353 k-points) on 16 vCPUs (AMD EPYC), summing to 2.0 min.", "BoltzTraP2, band interpolation and Boltzmann transport, 2 runs (6 atoms): 40 s (17 bands, 262 irreducible k-points) and 41 s (16 bands, 706 irreducible k-points) on 4 vCPUs (Intel Xeon).", "Together these used 38 vCPU-minutes."]}}